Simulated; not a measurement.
{"formula": "RbBi3O4I2", "space_group": "Amm2", "property": "effective masses", "method": {"name": "r²SCAN without spin–orbit coupling or phonons, as the bare bands' conductivity masses, averaged over each edge's carriers at 300 K", "program": "The DFT code and BoltzTraP2 26.3.1", "known_error": "Without spin–orbit coupling, masses in compounds of Tl, Pb, Bi, Po or At can be far off, and in our tests on two lead chalcogenides were about four times the measured ones or more."}, "notes": ["A carrier's mass is the harmonic mean over directions.", "The distance to the next band is the least at one k-point, among the states within 0.1 eV of the edge.", "Spin–orbit coupling on its heavy atoms can change the masses markedly.", "Values are capped at 50 mₑ. A heavier mass is only rough, and the interpolation's noise can make it far too light.", "Coordinates of k are in the reciprocal axes of the conventional cell.", "The remaining notes are on the crystal's structure and ground state.", "With spin–orbit coupling a gap in r²SCAN is usually too narrow, so it needn't be nearer the real one than the gap without."], "values": {"electron_mass_mₑ": 0.52, "electron_masses_by_direction_mₑ": {"along a": 0.35, "along b": 0.37, "along c": 6.1}, "electron_density_of_states_mass_mₑ": 0.81, "effective_density_of_conduction_states_at_300_K_per_cm3": 1.8e+19, "conduction_bottom_at": "zone-boundary point k = (0, 0, 1)", "distance_to_the_next_conduction_band_eV": 0.7, "hole_mass_mₑ": 1.1, "hole_masses_by_direction_mₑ": {"along a": 0.7, "along b": 0.76, "along c": "over 50"}, "hole_density_of_states_mass_mₑ": 2.5, "effective_density_of_valence_states_at_300_K_per_cm3": 1e+20, "valence_top_at": "zone-boundary point k = (0.5, 0.5, 0.5)", "distance_to_the_next_valence_band_eV": 0.1}, "structure": {"cell": {"a": 5.755, "b": 5.734, "c": 14.506}, "sites": [["Rb", "2a", 0, 0, 0], ["Bi", "2a", 0, 0, 0.3013], ["Bi", "2b", 0.5, 0, 0.4475], ["Bi", "2b", 0.5, 0, 0.8006], ["O", "8f", 0.2646, 0.2353, 0.373], ["I", "2a", 0, 0, 0.6584], ["I", "2b", 0.5, 0, 0.1428]], "relaxed_in": "r²SCAN", "starting_structure": "a calculated one, made by putting other elements into a structure from the Materials Project or the Crystallography Open Database and relaxing it with the learned potential PET-OMat"}, "ground_state": {"method": "r²SCAN", "program": "dft", "energy_above_hull_meV_per_atom": 41, "magnetic_order": "none"}, "notes_on_the_results": {"notes": ["Holes, whose edge lies at the zone-boundary point k = (0.5, 0.5, 0.5): 0.70 mₑ along a, 0.76 along b and 520 along c, with a harmonic mean of 1.09. Their density-of-states mass, with all bands and valleys, is 2.51 mₑ. At the edge's own wavevector, the next band lies 0.12 eV lower. Among the states within 0.1 eV of the edge, that vertical distance falls to about 0.10 eV.", "The remaining notes are on the crystal's structure and ground state.", "Without spin–orbit coupling, a wide gap in r²SCAN of an oxide of Bi is typically within about 10% of the measured edge of absorption."]}, "run_times": {"this_property": ["r²SCAN single point with band energies, 2 runs (10 atoms, 36 k-points): 17 s (bands at 1 k-point) and 33 s (bands at 42 k-points) on 4 vCPUs (Intel Xeon).", "r²SCAN single point with band energies, 5 runs (10 atoms, 36 k-points): from 8 s (bands at 251 k-points) to 45 s (bands at 320 k-points) on 16 vCPUs, summing to 2.4 min.", "BoltzTraP2, band interpolation and Boltzmann transport (10 atoms, 3 bands, 665 irreducible k-points): 15 s on 4 vCPUs (AMD EPYC).", "Together these used 43 vCPU-minutes."]}}